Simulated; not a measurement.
{"formula": "C11H9Cl2N3O4", "space_group": "P-1", "property": "electric field gradients and quadrupole couplings", "method": {"name": "r²SCAN+rVV10", "program": "dft", "known_error": "In our tests on 74 crystals, 83 quadrupole couplings of various elements lay typically 10% from the measured ones, and within 25% four times in five, though small ones can be far off."}, "notes": ["The gradients are for atoms at rest. Vzz is the tensor's principal value of largest size. A coupling is the size of eQVzz/h, for the isotope's tabulated quadrupole moment Q (Stone, IAEA, INDC(NDS)-0833, 2021). A site's number counts its element's sites in the structure's order.", "Our tests had no ²H, and no ¹⁴N in a molecule. Where water or a CH₃, NH₃ or NH₄ group turns, a measured coupling is an average, and can be far smaller."], "caution": "The crystal's structure or ground state is in some doubt; see the notes after the results.", "values": {"sites": {"C1": {"Vzz_1e21_V_per_m2": 2.23, "asymmetry": 0.08}, "C2": {"Vzz_1e21_V_per_m2": -4.23, "asymmetry": 0.02}, "C3": {"Vzz_1e21_V_per_m2": 3.42, "asymmetry": 0.32}, "C4": {"Vzz_1e21_V_per_m2": 4.1, "asymmetry": 0.11}, "C5": {"Vzz_1e21_V_per_m2": -1.94, "asymmetry": 0.11}, "C6": {"Vzz_1e21_V_per_m2": -2.47, "asymmetry": 0.38}, "C7": {"Vzz_1e21_V_per_m2": 4.15, "asymmetry": 0.07}, "C8": {"Vzz_1e21_V_per_m2": 3.7, "asymmetry": 0.18}, "C9": {"Vzz_1e21_V_per_m2": -2.61, "asymmetry": 0.25}, "C10": {"Vzz_1e21_V_per_m2": 3.09, "asymmetry": 0.51}, "C11": {"Vzz_1e21_V_per_m2": -3.3, "asymmetry": 0.48}, "H1": {"Vzz_1e21_V_per_m2": 2.75, "asymmetry": 0.05, "isotope": "2H", "quadrupole_coupling_size_MHz": 0.19, "highest_NQR_line_MHz": 0.145}, "H2": {"Vzz_1e21_V_per_m2": 2.63, "asymmetry": 0.05, "isotope": "2H", "quadrupole_coupling_size_MHz": 0.182, "highest_NQR_line_MHz": 0.138}, "H3": {"Vzz_1e21_V_per_m2": 2.41, "asymmetry": 0.1, "isotope": "2H", "quadrupole_coupling_size_MHz": 0.167, "highest_NQR_line_MHz": 0.129}, "H4": {"Vzz_1e21_V_per_m2": 2.75, "asymmetry": 0.05, "isotope": "2H", "quadrupole_coupling_size_MHz": 0.19, "highest_NQR_line_MHz": 0.145}, "H5": {"Vzz_1e21_V_per_m2": 2.94, "asymmetry": 0.08, "isotope": "2H", "quadrupole_coupling_size_MHz": 0.203, "highest_NQR_line_MHz": 0.156}, "H6": {"Vzz_1e21_V_per_m2": 2.92, "asymmetry": 0.09, "isotope": "2H", "quadrupole_coupling_size_MHz": 0.202, "highest_NQR_line_MHz": 0.156}, "H7": {"Vzz_1e21_V_per_m2": 2.94, "asymmetry": 0.09, "isotope": "2H", "quadrupole_coupling_size_MHz": 0.203, "highest_NQR_line_MHz": 0.157}, "H8": {"Vzz_1e21_V_per_m2": 2.4, "asymmetry": 0.15, "isotope": "2H", "quadrupole_coupling_size_MHz": 0.166, "highest_NQR_line_MHz": 0.131}, "H9": {"Vzz_1e21_V_per_m2": 2.95, "asymmetry": 0.09, "isotope": "2H", "quadrupole_coupling_size_MHz": 0.204, "highest_NQR_line_MHz": 0.157}, "O1": {"Vzz_1e21_V_per_m2": -15.1, "asymmetry": 0.15, "isotope": "17O", "quadrupole_coupling_size_MHz": 9.37, "highest_NQR_line_MHz": 2.8}, "O2": {"Vzz_1e21_V_per_m2": -16.9, "asymmetry": 0.15, "isotope": "17O", "quadrupole_coupling_size_MHz": 10.4, "highest_NQR_line_MHz": 3.12}, "O3": {"Vzz_1e21_V_per_m2": 13.4, "asymmetry": 0.32, "isotope": "17O", "quadrupole_coupling_size_MHz": 8.3, "highest_NQR_line_MHz": 2.44}, "O4": {"Vzz_1e21_V_per_m2": -14.3, "asymmetry": 0.36, "isotope": "17O", "quadrupole_coupling_size_MHz": 8.88, "highest_NQR_line_MHz": 2.6}, "N1": {"Vzz_1e21_V_per_m2": 3.04, "asymmetry": 0.62, "isotope": "14N", "quadrupole_coupling_size_MHz": 1.5, "highest_NQR_line_MHz": 1.36}, "N2": {"Vzz_1e21_V_per_m2": -7.14, "asymmetry": 0.0, "isotope": "14N", "quadrupole_coupling_size_MHz": 3.53, "highest_NQR_line_MHz": 2.65}, "N3": {"Vzz_1e21_V_per_m2": 3.08, "asymmetry": 0.74, "isotope": "14N", "quadrupole_coupling_size_MHz": 1.52, "highest_NQR_line_MHz": 1.42}, "Cl1": {"Vzz_1e21_V_per_m2": 35.3, "asymmetry": 0.09, "Vzz_axis": "towards a neighbouring C", "isotope": "35Cl", "quadrupole_coupling_size_MHz": 69.7, "highest_NQR_line_MHz": 34.9}, "Cl2": {"Vzz_1e21_V_per_m2": 35.6, "asymmetry": 0.14, "Vzz_axis": "towards a neighbouring C", "isotope": "35Cl", "quadrupole_coupling_size_MHz": 70.3, "highest_NQR_line_MHz": 35.3}}}, "structure": {"cell": {"a": 7.967, "b": 9.045, "c": 9.48, "alpha": 112.8, "beta": 96.4, "gamma": 97}, "sites": [["C", "2i", 0.0295, 0.2664, 0.4524], ["C", "2i", 0.0974, 0.8802, 0.6061], ["C", "2i", 0.175, 0.443, 0.9381], ["C", "2i", 0.1905, 0.4232, 0.0943], ["C", "2i", 0.2133, 0.9667, 0.0616], ["C", "2i", 0.2774, 0.9864, 0.3009], ["C", "2i", 0.294, 0.5658, 0.9286], ["C", "2i", 0.319, 0.5362, 0.2214], ["C", "2i", 0.3917, 0.1003, 0.2834], ["C", "2i", 0.426, 0.6664, 0.0515], ["C", "2i", 0.4339, 0.6486, 0.203], ["H", "2i", 0.0219, 0.6329, 0.4684], ["H", "2i", 0.0632, 0.2937, 0.3553], ["H", "2i", 0.0688, 0.8077, 0.1369], ["H", "2i", 0.1438, 0.2517, 0.5168], ["H", "2i", 0.1521, 0.9258, 0.9426], ["H", "2i", 0.2648, 0.9578, 0.3997], ["H", "2i", 0.374, 0.1756, 0.7161], ["H", "2i", 0.4091, 0.1538, 0.0814], ["H", "2i", 0.4966, 0.19, 0.3646], ["O", "2i", 0.057, 0.349, 0.8328], ["O", "2i", 0.0912, 0.3131, 0.1018], ["O", "2i", 0.4451, 0.2506, 0.683], ["O", "2i", 0.4608, 0.2258, 0.95], ["N", "2i", 0.1675, 0.9054, 0.1614], ["N", "2i", 0.1995, 0.9977, 0.6543], ["N", "2i", 0.349, 0.0853, 0.1338], ["Cl", "2i", 0.2791, 0.5991, 0.76], ["Cl", "2i", 0.3296, 0.524, 0.3988]], "relaxed_in": "r²SCAN+rVV10", "starting_structure": "a measured one from the Crystallography Open Database"}, "ground_state": {"method": "r²SCAN+rVV10", "program": "dft", "energy_above_hull_meV_per_atom": 314, "magnetic_order": "none"}, "notes_on_the_results": {"notes": ["By Löwdin's projections, Cl1's p orbital along the axis of Vzz holds 1.28 electrons, and the two across it 1.94 each on average; Cl2's p orbital along the axis of Vzz holds 1.27 electrons, and the two across it 1.93 each on average. These counts move charge from anions to cations, so they compare only between sites with like neighbours, and to about 0.03 electron. In our tests such counts followed large changes of a gradient, but not always those of about 10%.", "The remaining notes are on the crystal's structure and ground state.", "Its volume ends 8% smaller than in the measured structure from which it began. The calculation leaves out thermal and zero-point expansion.", "In our tests on crystals of molecules, so narrow a gap in r²SCAN+rVV10 was typically 25 to 40% narrower than HSE06's, which may itself be too narrow."]}, "run_times": {"this_property": ["r²SCAN+rVV10 single point with electric field gradients (58 atoms, 80 k-points): 22 s on 16 vCPUs (AMD EPYC).", "r²SCAN+rVV10 single point (58 atoms, 80 k-points): 32 s on 16 vCPUs (AMD EPYC).", "Together these used 14 vCPU-minutes."]}}